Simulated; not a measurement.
{"formula": "Cu2Mn2O7", "space_group": "C2/c", "property": "orbital make-up of the electronic states", "method": {"name": "r²SCAN+U (U = 3 eV on Cu and 1.7 eV on Mn), with Löwdin's projections of the states", "program": "our DFT code", "known_error": "In our tests on eleven compounds of Cr to Ni, VASP's U, which acts on other orbitals than our DFT code's, gave the d states 1 to 9 points more of the valence edge, in one made the lowest empty state another band's, and moved the d states' centre up by up to 0.4 eV and the anion's p down by up to 0.6 in the five where those were compared, while another choice of orbitals often changes a share by 10 to 60% of itself."}, "notes": ["Our DFT code projects the states on free atoms' orbitals, made orthogonal by Löwdin's method, and our own script averages over energy, so counts and shares are approximate.", "A shell's centre is the mean energy of the middle 80% of its filled states, over all its element's atoms, and its marks are the means around their 10% and 90% points. Its count includes its share of the bonds, so a formally empty shell has one too.", "What a shell has below the lowest energy that is counted, as in the 2s bands of N, O and F, is left out, so its count can be short.", "Energies are from the valence-band top, and states are counted down to −12 eV. A shell may have gaps between its marks, so its centre is a mean and needn't be a level. Weight in a distant band can pull a mark far out, and the centre too.", "The U lowers the filled states of the shell that it acts on and raises the empty ones, so these figures depend on its size.", "The shares of the highest filled and the lowest empty state are means over any states that are degenerate with them. Those within 0.3 eV can differ, since a flatter band nearby can outweigh that state.", "The rest of the states lies in shells that aren't named, such as most elements' outer s, or in no orbital, as between the atoms. Most metals' empty p shells aren't projected on, so their neighbours' counts and shares take in part of that weight.", "The remaining notes are on the crystal's structure and ground state.", "In our tests on ten oxides and oxychlorides of divalent Cu, the gap in r²SCAN with a U missed measured ones by 0.4 eV on average, and was from 1.0 too narrow to 0.4 too wide.", "r²SCAN+U can choose the wrong magnetic order, or give one to a crystal that really has none.", "Where Cu is beyond divalent, the gap and the moments can be false: r²SCAN with a U gave both to LaCuO₃, whose films are paramagnetic metals (Wang et al., arXiv:2504.07369, 2025)."], "caution": "The crystal's structure or ground state is in some doubt; see the notes after the results.", "values": {"filled_shells": {"Cu 3d": {"electrons_per_atom": 9.2, "centre_eV": -3.38, "lower_mark_eV": -5.8, "upper_mark_eV": -1.4}, "Mn 3d": {"electrons_per_atom": 4.8, "centre_eV": -4.32, "lower_mark_eV": -6.2, "upper_mark_eV": -0.8}, "O 2p": {"electrons_per_atom": 4.9, "centre_eV": -3.4, "lower_mark_eV": -6.0, "upper_mark_eV": -0.9}}, "shares_within_0.3_eV_of_the_valence_band_top_percent": {"O 2p": 61, "Mn 3d": 27, "Cu 3d": 9, "the rest": 3}, "shares_within_0.3_eV_of_the_conduction_band_bottom_percent": {"Cu 3d": 36, "Mn 3d": 29, "O 2p": 29, "the rest": 6}, "shares_of_the_highest_filled_state_percent": {"O 2p": 61, "Mn 3d": 24, "Cu 3d": 11, "the rest": 4}, "shares_of_the_lowest_empty_state_percent": {"Cu 3d": 40, "Mn 3d": 29, "O 2p": 23, "the rest": 8}}, "structure": {"cell": {"a": 7.239, "b": 8.146, "c": 9.927, "beta": 111.17}, "sites": [["Cu", "8f", 0.2074, 0.0704, 0.4908], ["Mn", "8f", 0.2437, 0.2612, 0.7946], ["O", "4e", 0, 0.6751, 0.25], ["O", "8f", 0.1276, 0.0827, 0.1063], ["O", "8f", 0.2177, 0.2538, 0.3654], ["O", "8f", 0.295, 0.0895, 0.8854]], "relaxed_in": "r²SCAN+U (U = 3 eV on Cu and 1.7 eV on Mn)", "starting_structure": "a guess, made by putting other elements into another crystal's structure, and relaxing or resizing it with learned potentials"}, "ground_state": {"method": "r²SCAN+U", "program": "our DFT code", "energy_above_hull_meV_per_atom": 231, "magnetic_order": "antiferromagnetic"}, "notes_on_the_results": {"notes": ["The remaining notes are on the crystal's structure and ground state.", "The electrons with a U may settle in several states, and this is the lowest that a search found in this cell."]}, "run_times": {"this_property": ["Our DFT code, r²SCAN+U single point with density of states (44 atoms, 36 k-points, 336-point k-mesh for the density of states, spin-polarised): 3.0 min on 16 vCPUs (AMD EPYC)."]}}